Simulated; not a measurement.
{"formula": "PdSb2", "space_group": "Pa-3", "property": "Mössbauer parameters", "of": {"nucleus": "121Sb"}, "method": {"name": "r²SCAN", "program": "dft", "known_error": "In our tests its isomer shifts missed 16 measured ones by 0.5 mm/s on average, and its quadrupole couplings missed 83 measured ones of various elements, three of them Sb's, by 10% in the median."}, "notes": ["The parameters are for atoms at rest. Velocities are for the γ ray of 37.13 keV. The coupling is eQVzz, for the ground level's tabulated quadrupole moment Q of −543 mb (Stone, IAEA, INDC(NDS)-0833, 2021).", "The isomer shift is against InSb, from the density at the nucleus by a straight line that is fitted to the measured shifts of 16 sites. In our tests that line put InSb itself at +0.47 mm/s, and not at zero. How well it ranks similar crystals hasn't been tested.", "Spin–orbit coupling is left out, which can move the gradients at and beside Sb. In our tests it moved some heavy elements' by next to nothing, and Bi's in Bi₂Se₃ by over half."], "values": {"sites": {"Sb": {"isomer_shift_mm_per_s": -1.13, "quadrupole_coupling_mm_per_s": -2.16, "Vzz_1e21_V_per_m2": 4.93, "asymmetry": 0, "Vzz_axis": "along ⟨111⟩ (towards a neighbouring Sb)"}}}, "structure": {"cell": {"a": 6.525}, "sites": [["Pd", "4a", 0, 0, 0], ["Sb", "8c", 0.3741, 0.3741, 0.3741]], "relaxed_in": "r²SCAN", "starting_structure": "a measured one from the Crystallography Open Database"}, "ground_state": {"method": "r²SCAN", "program": "dft", "energy_above_hull_meV_per_atom": 0, "magnetic_order": "none"}, "notes_on_the_results": {"notes": ["By Löwdin's projections, Sb's valence shell holds 1.72 s and 3.26 p electrons, of which the p orbital along the axis of Vzz holds 1.00 electrons, and the two across it 1.13 each on average. These counts move charge from anions to cations, so they compare only between sites with like neighbours, and to about 0.03 electron. In our tests an imbalance of under 0.2 electron followed the gradient poorly. In a few test crystals an s electron was worth about −19 mm/s of shift, and a p electron +1."]}, "run_times": {"this_property": ["r²SCAN single point with electric field gradients, 2 runs (12 atoms): 17 s (432 k-points) and 23 s (686 k-points) on 4 vCPUs (AMD EPYC).", "r²SCAN single point (12 atoms, 432 k-points): 28 s on 4 vCPUs (AMD EPYC).", "Together these used 4.5 vCPU-minutes."]}}